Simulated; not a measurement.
{"formula": "K3ScSb2O6", "space_group": "P-3m1", "property": "relaxed structure and formation energy", "method": {"name": "r²SCAN", "program": "dft", "known_error": "On oxides and halides in our tests, it missed measured formation enthalpies by 0.07 eV per atom and volumes by 1% on average. Its competing phases and elements may have used any of our builds. Put on one zero, their energies agreed within 0.13 meV per atom in nine of ten, but about one magnetic run in fifty ended in another state."}, "notes": ["A learned potential took the relaxation's first steps, and DFT finished it. No distortion of lower symmetry was looked for, except any that an order of spins or orbitals brings, so the crystal may be unstable against one.", "The values with spin–orbit coupling rest on a further run, with no atom moved. All the others leave it out.", "The hull is built from a list of measured and predicted phases of these elements, in the same method. Most of those were relaxed by a learned potential and then loosely by DFT, which in a few left the potential's cell as it was.", "In our tests the cohesive energies of 22 transition metals missed by 0.4 eV per atom on average, and a compound carries its elements' errors in proportion.", "A label such as K1 counts that element's sites, in the structure's order.", "The formation energy is relative to bcc K, hcp Sc (ferromagnetic in r²SCAN, unlike the real metal; the moments lower that metal by about 40 meV per Sc atom), rhombohedral Sb and O₂ molecules.", "Our list of phases has no other structure of this formula, so none was compared.", "The gap in r²SCAN is typically 20 to 30% too narrow, by our tests."], "structure": {"cell": {"a": 5.884, "c": 7.002}, "sites": [["K", "1a", 0, 0, 0], ["K", "2d", "1/3", "2/3", 0.3512], ["Sc", "1b", 0, 0, 0.5], ["Sb", "2d", "1/3", "2/3", 0.8139], ["O", "6i", 0.1675, 0.8325, 0.6805]], "relaxed_in": "r²SCAN", "before_relaxation": {"source": "a calculated one from the Alexandria database", "space_group": "P-3m1", "cell": {"a": 5.972, "c": 7.106}, "sites": [["K", "1a", 0, 0, 0], ["K", "2d", "1/3", "2/3", 0.3494], ["Sc", "1b", 0, 0, 0.5], ["Sb", "2d", "1/3", "2/3", 0.8109], ["O", "6i", 0.1667, 0.8333, 0.6801]]}}, "values": {"formation_energy_eV_per_atom": -2.143, "energy_above_hull_meV_per_atom": 0, "cohesive_energy_eV_per_atom": 4.54, "band_gap_eV": 3.04, "gap_is_direct": false, "least_direct_gap_eV": 3.4, "density_g_per_cm3": 3.97, "volume_Å3_per_atom": 17.5, "magnetic_order": "none", "formation_energy_with_spin_orbit_eV_per_atom": -2.138, "band_gap_with_spin_orbit_eV": 3.04, "least_direct_gap_with_spin_orbit_eV": 3.33, "dimensions_of_bonding": 3, "is_polar": false, "nearest_neighbours_Å": {"Sb–O": 1.93, "Sc–O": 2.12, "K–O": 2.81}, "neighbours": {"K1": "6 O at 2.81 Å", "K2": "9 O (3 at 2.86 and 6 at 2.95 Å)", "Sc": "6 O at 2.12 Å [ScO₆ octahedron]", "Sb": "3 O at 1.93 Å [SbO₃ trigonal pyramid]", "O": "1 Sb at 1.93 Å, 1 Sc at 2.12 Å (Sb–O–Sc 172°) and 4 K (1 at 2.81, 1 at 2.86 and 2 at 2.95 Å)"}, "shortest_distances_of_other_pairs_Å": {"K–Sb": 3.24, "K–Sc": 3.5, "K–K": 3.99}, "lowest_mixture_of_other_formulas": [{"formula": "K4Sb2O5", "space_group": "Pnma", "share_of_atoms": 0.458, "formation_energy_eV_per_atom": -1.679, "structure_is_from": "the Materials Project"}, {"formula": "KSbO2", "space_group": "C2/c", "share_of_atoms": 0.333, "formation_energy_eV_per_atom": -1.654, "structure_is_from": "the Materials Project"}, {"formula": "Sc2O3", "space_group": "Ia-3", "share_of_atoms": 0.208, "formation_energy_eV_per_atom": -3.857, "structure_is_from": "the Materials Project"}], "energy_above_that_mixture_meV_per_atom": -18}, "notes_on_the_results": {"notes": ["Through its 6 O, Sc shares corners with 6 Sb. Through its 3 O, Sb shares corners with 3 Sc. That count leaves out K.", "The relaxed crystal is itself among the listed phases, one from Alexandria.", "No moments survive from a start with parallel spins.", "The band gap is indirect, from Γ to K. The least direct gap lies at Γ."]}, "run_times": {"relaxation_and_ground_state": ["The learned potential PET-MAD, first guess at the structure, which DFT may not use (12 atoms): 11 s on 4 vCPUs (AMD EPYC).", "r²SCAN single point, 3 runs (12 atoms): from 8 s (36 k-points) to 15 s (243 k-points) on 4 vCPUs (Intel Xeon), summing to 37 s.", "r²SCAN relaxation (12 atoms, 4×4×4 k-mesh, 5 steps): 16 s on 4 vCPUs (Intel Xeon).", "r²SCAN single point with band energies, 2 runs (12 atoms, 4×4×4 k-mesh): 10 s (bands at 7 k-points) and 19 s (bands at 39 k-points) on 4 vCPUs (Intel Xeon).", "r²SCAN+SOC single point with band energies (12 atoms, 36 k-points, bands at 10 k-points): 12 s on 16 vCPUs (Intel Xeon).", "Together these used 9.4 vCPU-minutes."]}}